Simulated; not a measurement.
{"formula": "LaScO3", "space_group": "Pnma", "property": "the gap in a hybrid made for molecules, with unscreened exchange at long range", "method": {"name": "a long-range corrected hybrid, starting from the crystal as relaxed in r²SCAN", "program": "dft", "settings": {"hybrid": "CAM-B3LYP"}, "run_in": "CAM-B3LYP", "as_run": ["The DFT code calculated the crystal as relaxed in r²SCAN, with no atom moved, in CAM-B3LYP, which has 19% exact exchange at short range and 65% at long range, with parameters fitted to molecules."], "in_general": "CAM-B3LYP (Yanai et al., 2004) and LC-ωPBE (Vydrov and Scuseria, 2006) lack a crystal's screening. Spin–orbit coupling and zero-point motion are left out. Allowing for those, in our tests CAM-B3LYP's gaps were 1 to 3 eV too wide in semiconductors and main-group oxides, and LC-ωPBE's 4 to 5, reaching 5 and 7 with partly filled d shells. CAM-B3LYP was within about 1 eV in alkali halides and alkaline-earth fluorides. The DFT code gives the levels and the moments. Our own scripts find the band edges, taking levels between the k-mesh's points from a like hybrid of shorter range."}, "notes": ["The DFT code calculated the crystal as relaxed in r²SCAN, with no atom moved, in CAM-B3LYP, which has 19% exact exchange at short range and 65% at long range, with parameters fitted to molecules."], "values": {"band_gap_by_CAM-B3LYP_in_eV": 9.08}, "structure": {"cell": {"a": 5.796, "b": 8.097, "c": 5.678}, "sites": [["La", "4c", 0.0438, 0.25, 0.4891], ["Sc", "4a", 0, 0, 0], ["O", "4c", 0.4679, 0.25, 0.598], ["O", "8d", 0.2042, 0.5522, 0.7043]], "relaxed_in": "r²SCAN", "starting_structure": "a measured one from the Crystallography Open Database"}, "notes_on_the_results": {"notes": ["Band gap (CAM-B3LYP): 9.08 eV, direct, at Γ. r²SCAN's own gap is 4.50 eV, and direct."]}, "run_times": {"this_calculation": ["CAM-B3LYP single point (20 atoms, 24 k-points): 2.2 min on 16 vCPUs (AMD EPYC).", "The DFT code, double-range-separated hybrid single point with band energies (20 atoms, 24 k-points, bands at 6 k-points): 5.5 min on 16 vCPUs (Intel Xeon).", "Together these used 2.0 vCPU-hours."]}}